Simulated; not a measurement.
{"film": "Ti5Si3", "face": "Ti₅Si₃(0001)", "precursor": "TiCl4", "co_reactants": ["SiHCl3", "H2"], "about": "A calculated cycle of thermal atomic layer deposition (ALD), in growth on one face of the film itself, so it says nothing of nucleation on another material. Its values are calculated, and use a measurement only where they say so. The precursor and the process may never have been tried, and volatility wasn't calculated. * marks an adsorbed species, (g) a gas and (s) a solid. Formulas show which atoms are joined, and no multiple bonds.", "caveat": "In rev-vdW-DF2's tests of this slab with Cl, CO and an adatom, a finer k-mesh than the energies' moved an energy of adsorption by up to 0.005 eV (0.2%), and more held layers by 0.08 eV (3.8%), where the percentages are of those energies' mean size. The moments lie in the slab's held underside, and the calculated crystal has none. They vary by a few μB a cell with the method and the k-mesh, at little cost in energy. r²SCAN+rVV10 would make the clean slab a stronger magnet, and 10 meV an atom lower than without spin, but that state isn't used.", "series": ["Thermal ALD on Ti₅Si₃(0001) with SiHCl3 and then H2, in which the metal's precursor changes", "Thermal ALD on Ti₅Si₃(0001) from TiCl4, in which the co-reactant changes", "Thermal ALD from TiCl4 and SiHCl3 and then H2, in which the film or its face changes"], "conditions": "TiCl4 at 10 Pa for 2 s, then SiHCl3 at 100 Pa for 10 s, then H2 at 100 Pa for 10 s, each followed by 5 s in vacuum.", "method": {"slab": "The slab was cut from the crystal at rev-vdW-DF2's lattice (a = 7.444, c = 5.105 Å), and is 7.7 Å thick, with its lowest 53% of atoms held and Si and Ti outermost. In rev-vdW-DF2 it had the lowest surface energy of 13 endings of 3 low-index faces that aren't polar, each in its smallest cell, at chemical potentials midway between those of the film's equilibria with its two neighbouring solids. It's a magnet in rev-vdW-DF2, with up to 0.3 μB on an atom, and the learned potentials that proposed its structures take no spin.", "dft": "Plane-wave PAW DFT in our DFT code. Each adsorbed fragment and each step was calculated alone on a slab about 11 to 14 Å wide. Learned potentials proposed poses and paths, and rev-vdW-DF2 gave the structures and the adsorbates' harmonic vibrations. r²SCAN+rVV10, optB88-vdW and RPBE are single points on those. optB88-vdW is close kin to rev-vdW-DF2, so their agreement shows little. RPBE has no dispersion, and can leave a molecule unbound on those structures, which acts as a false barrier to its landing, so its kinetics means little for bulky precursors. r²SCAN+rVV10 would make this slab a magnet, so for states with a moment it ran without spin, and rev-vdW-DF2's change with spin was added. ", "network": "The steps were listed by rule: the loss of each ligand, the scissions of small fragments, chosen transfers of H and of ligands, and the ways to volatile products. A step outside that list may be faster. A metal complex or silane that any of our cycles doses is taken only in the pose in which it lands, even where a step makes it on the face. Some have a form that is lower by 0.2 to about 2 eV, so such a step can be far too slow.", "rates": "Harmonic transition-state theory, on the adsorbates' own modes less a saddle's lowest, with those under 50 cm⁻¹ raised to that, and ideal gases with their full entropy. There's no tunnelling, and equivalent paths count once. Diffusion and a molecule's landing in its adsorbed state are assumed to have no barrier. An atom joins or leaves a solid, with no barrier, as a bare adatom. On a flat face a lone one usually lies well above the solid, so the last ligand may leave more easily at a real step or island. A metal atom can also do so with one of the face's O, as at a kink, and in a further run with one halogen. Either can give etching, which may or may not be real. Where DFT's layers of a compound film's own elements, or of Al or Zn, gather into islands, atoms also pass straight between those and the solids, which can speed etching as well as growth, though a step's values are a lone adatom's. Other atoms first have to leave theirs.", "simulation": "Our own mean-field rate equations, with 15 sites a nm² and nothing fitted to measurements, ran from the clean face for up to 100 cycles. Residues can go on building up for thousands, so even a growth that isn't marked as still changing may later fall, or stop. By-products never return, one with a metal, Si or B but no C or H leaves no faster than its vapour pressure in that functional allows (where it isn't also a reactant, and the calculated solids and 100 Pa of O2 can make it up; RPBE's is often many powers of ten above the others', and can give false etching), and the face keeps its structure. In a cycle, residues stay on top and block the face, and a solid that their chemical potentials favour is only noted. The precursor was also run by itself, on the steps that all its cycles on this face share, and once more with its metal's carbides, nitrides, oxides and phosphides free to grow and one atomic layer of the film within reach. Any carbon of its own can also become graphite, with no barrier, in a third such run, and in no other. In those three its own O, and its N except on a nitride, are crowded as its other fragments are. No other solid has a surface of its own, so the model can miss the growth of an oxide that ends a real window. The cycles ended sooner only where they repeated exactly, or were very slow to integrate. Any others are marked as still changing if their deposit varied by over 5% plus 0.005 atoms a nm² in the last 30, unless they swing. A swing's mean can depend on the time steps. The metal and each calculated compound of the film's two elements can grow, with no barrier to nucleation or to mixing, though a bare metal atom reaches a compound only through its pure solid, and one atomic layer of the earlier film can react in each cycle, or in the whole of a reactant's run by itself. Many windows rest on that depth. Si or B that nothing takes up stays adsorbed, so its dose limits itself by assumption. Bare foreign adatoms that are under 1e-20 a site name no solid, unless the face also holds islands of them, or bare carbon chains.", "crowding": "A fragment's binding weakens as in DFT's layers of it, or of one with the same two or more atoms other than H, and steeply beyond the densest, which a small cell can make too sharp for a large ligand. Any other, and NH3, is raised by the layer's spreading pressure times its van der Waals footprint, and if it's volatile by at most its binding. Any attraction in DFT's layers is left out, unless single atoms gather into islands. A gas with a calculated vapour pressure counts as volatile above 1e-4 Pa, a sharp switch that can itself start or stop the growth. Only this cycle's own layers lend their curves, so another cycle on this face may crowd the same fragment differently. A molecule that may lie on top of the layer takes almost no room, so one that evaporates slowly can pile up past a layer. A metal complex's saddle is raised as its reactants are, and any other by the mean of its two sides. There are no hydrogen bonds between unlike species, so NH3 and H2O are hindered too much. In 5678 of our rev-vdW-DF2 calculations of a fragment or a saddle in a layer of another, made after this rule was chosen, the mean rise was 0.52 eV, and 0.80 eV by this rule, whose mean error was 0.50 eV (77% of the rises' mean size). 40% of those layers were of O, CO, Cl or F, and 75% on pure metals. A full layer can jam, since a step's products need their whole size in it, which can give a false lack of growth. Growth can be very sensitive to those sizes: making one residue 7% smaller cut one cycle's a hundredfold, and giving fragments that differ only in H their own sizes, in place of one, moved some onsets by over 200 K, in several functionals alike. The model also assumes that H crowds only H, that bare metal atoms crowd only each other, that a co-reactant's own O, N, halogen, Si, B, Al or Zn species crowd only each other (but for O beside a halide or oxide precursor), and that all the rest crowd each other. In DFT's layers those groups do crowd each other. The assumption stands in for a real layer's defects and for reactions on top of it, so the groups' amounts can add up to more than a real face holds. One further run has a single group."}, "checks_against_measurements": ["This model missed our pass mark against published processes (70% of each outcome right, and temperatures within 50 K, better than guessing their median and 75% in order). So did an earlier version, whose cases guided its changes. It ran at its own doses, on flat faces, and is fitted to no case, but wasn't built blind to any. Growth counted, self-limited or not, at any temperature that the paper tried, unless one foreign solid stayed favoured. The figures are rev-vdW-DF2's. Its new cases are too few for a pass. Of 6 processes that grew the metal, it grew it in 3, but all of those are just old cases with one more dose. In 6 that grew an oxide or a nitride, it grew no metal, but nothing else either. For 7 precursors, its temperatures of decomposition were a mean 219 K from the published ones (42% of the absolute temperature; +162 K with its sign), or 120 K (23%; +40 K) if their carbon can become graphite, against 85 K for guessing their median. Many of the published ones are only upper bounds, and one is disputed. On the old cases, which are no test of the changes, it grew the metal in 19 of the 24 that did (RPBE in 4, and rev-vdW-DF2 in 2 if every adsorbate crowds every other), and wrongly in 3 of the 11 that didn't. It was off by 78 K (16%; +58 K) in 18 lowest reported temperatures of growth, against 47 K for guessing, and by 267 K (50%; +255 K) in 8 of decomposition, or 126 K (24%; +37 K) with graphite, against 86 K. Temperatures outside 50 to 650 °C count as those ends, and without graphite 9 of the 15 precursors didn't decompose below 650 °C. Most of the processes that grew the metal burn the ligands of Ru, Rh or Ir, and none confirms the model's growth from a chloride, or of a silicide or an aluminide.", "The model also missed our pass mark on published processes for Co, Cu, Ni, Pt, W and four nitrides, with no silicide or aluminide among them. They were listed beforehand, but the model was then changed after runs on closely related cycles, and a few weren't calculated. In rev-vdW-DF2 it grew the metal in 13 of 15 that did (7 if every adsorbate crowds every other, and 4 in RPBE), though two of those were only a Cu precursor's own decomposition. The count stayed at 13 until more of nitrogen's steps were added, which made it 14, but that came after these results had been seen, so the gain is no test. It grew the metal in just 2 of 12 more that had been set aside as poorer tests. It grew a conducting nitride in 2 of 10 that did, and only from 450 °C. Of 28 that gave an oxide, another nitride or nothing, it wrongly grew the conductor in 11 (4 with that crowding), and nothing in 14. With O₂ or O₃ as the only co-reactant, all 12 processes of Co, Cu, Ni and W really gave oxides, but it gave the metal in 7. It was off by a mean 122 K (23% of the absolute temperature; +89 K with its sign) in 11 lowest reported temperatures of growth, most of all on the nitrides, against 79 K for guessing their median. In 11 temperatures of decomposition, many only bounds and none on Cu or Ni, it was off by 264 K (51%; +264 K), or 135 K (26%; +84 K) with graphite, against 66 K. Those figures count as 650 °C the 2 that didn't grow below that, and the 7 that didn't decompose (1 with graphite).", "Against the tabulated enthalpies of 26 whole reactions of 12 precursors (halides, carbonyls and RuO₄), for each molecule of precursor, the mean absolute error was 1.57 eV (47% of the mean size) in rev-vdW-DF2, 1.59 (47%) in r²SCAN+rVV10, 1.94 (57%) in optB88-vdW and 1.76 (52%) in RPBE. Every one was too far uphill in every method, so the methods' spread doesn't show this error. VASP repeated three of them in all but RPBE, and was a further 0.05 to 0.36 eV uphill (2% to 13% of the error). In rev-vdW-DF2, 93 differences between them of over 0.3 eV (5.1 on average) were 15% off, and 95% had the right sign. So rev-vdW-DF2 missed our pass mark (0.5 eV and 15%). For 3 that burn two precursors' ligands, the mean absolute error was 5.53 eV (8.9% of the mean size) in rev-vdW-DF2, 4.46 (7.1%) in r²SCAN+rVV10, 5.67 (9.1%) in optB88-vdW and 4.88 (7.8%) in RPBE. So rev-vdW-DF2 missed our pass mark (the same).", "Against 15 barriers of small molecules on Ru, Rh, Ir and NiAl, derived from measurements (three are those of functionals that match molecular beams, one of them RPBE), the mean absolute error was 0.41 eV (46% of the mean size) in rev-vdW-DF2, 0.50 (55%) in r²SCAN+rVV10, 0.35 (39%) in optB88-vdW and 0.16 (18%) in RPBE. On average rev-vdW-DF2 put the 7 from the gas 0.56 eV (77%) too low, the 5 splittings on the surface 0.29 eV (31%) too low and the 3 recombinations 0.28 eV (22%) too high. In rev-vdW-DF2, 29 differences between them of over 0.2 eV (0.87 on average) were 58% off, and 86% had the right sign. So rev-vdW-DF2 missed our pass mark (0.2 eV and 25%, with differences under 50% off and 85% right in sign). RPBE met it. Trends between faces are barely tested. No measured case had a halogen, a precursor or a large ligand, or was on Mo or a silicide.", "Against 9 binding energies of H, O and small molecules on Ru, Rh and Ir, derived from measurements, the mean absolute error was 0.33 eV (29% of the mean size) in rev-vdW-DF2, 0.49 (43%) in r²SCAN+rVV10, 0.33 (29%) in optB88-vdW and 0.29 (25%) in RPBE. In rev-vdW-DF2, all of them were too strong. RPBE's error is mostly that of NH₃ and two alkanes, which it binds too weakly or not at all. In rev-vdW-DF2, 7 differences between them of over 0.2 eV (0.61 on average) were 25% off, and 100% had the right sign. So rev-vdW-DF2 missed our pass mark (0.2 eV and 25%, with differences under 50% off and 85% right in sign). Trends between faces are barely tested. No measured case had a halogen, a precursor or a large ligand, or was on Mo or a compound."], "this_network": {"fragments": 25, "steps": {"with a saddle": 24, "with no saddle on their lowest proposed path": 3, "with an estimated top": 6, "dropped, since a fragment of theirs falls apart by itself": 1}, "layers": 7}, "how_steps_are_given": "Each functional's list is the reaction energy and the barrier (electronic, in eV), and log10 of the rate constant per second at 200, 300 and 400 °C. All are for the bare face, and count from reactants that lie apart, so crowding changes them. A rate is the constant times each reactant's coverage, and a landing's is for one site at its dose's pressure. The bonds and the prefactor are rev-vdW-DF2's, and the prefactor goes with the electronic barrier at 300 °C. The lists of fastest steps rank only scissions, chosen transfers and desorption, and not additions or most other reverse steps, which may be faster.", "cycle": {"simulation": "rev-vdW-DF2's at 400 °C", "outcome": "etching; a dose converts or removes nearly all of the main solid within reach, so the amounts may depend on that assumed depth", "route": "A closed route for one unit of film, which doesn't run at any useful rate. It's pieced together from the commonest steps in any of that simulation's cycles, with a preference for taking up a co-reactant and for ordinary by-products. On balance this route takes up no H2.", "net": {"reaction": "5 TiCl4(g) + 32 SiHCl3(g) → Ti5Si3(s) + 29 SiCl4(g) + 16 H2(g)", "electronic energy, and free energy at 200, 300 and 400 °C with each gas at 1 bar, in eV": {"rev-vdW-DF2": [3.05, 1.3, 1.05, 0.8], "r²SCAN+rVV10": [2.83, 1.08, 0.84, 0.58], "optB88-vdW": [4.44, 2.69, 2.44, 2.18], "RPBE": [6.05, 4.3, 4.05, 3.8]}, "agreement": "The functionals agree on the sign at 300 °C, where they differ by up to 3.21 eV, or 153% of its mean size.", "by_other_methods": {"about": "Enthalpy at 298 K, partly from measurement. The gases and the solid's free atoms are in each method, in Gaussians, with rev-vdW-DF2's vibrations. The atoms condense by their elements' measured enthalpies of sublimation (CRC Handbook, 2000), and a compound forms from its elements in rev-vdW-DF2. It has no spin–orbit coupling, whose lowering of a heavy atom would put deposition further downhill. No rate or simulation uses it. Against the tabulated enthalpies of 12 reductions of gaseous halides and oxides by H₂, the mean absolute error was 0.46 eV (20% of the mean size) in ωB97M-V, 0.55 (23%) in ωB97M(2) and 0.35 (15%) in CCSD(T). So ωB97M-V missed our pass mark (0.5 eV and 15%). On the 26 reactions by which the slabs' methods were checked, the mean absolute error was 0.72 eV (21% of the mean size) in ωB97M-V, 0.85 (25%) in ωB97M(2) and 0.32 (9.4%) in CCSD(T). On the 3 that burn ligands, the mean absolute error was 1.68 eV (2.7% of the mean size) in ωB97M-V, 1.68 (2.7%) in ωB97M(2) and 0.32 (2.1%) in CCSD(T) (on the 1 that gave a value). No scored case had Rh or Ir.", "enthalpy_at_25_°C_eV": {"CCSD(T)": -0.44, "ωB97M-V": -3.28, "ωB97M(2)": -0.77}}}, "doses": [{"dose": "TiCl4", "sum": "5 TiCl4(g) + 3 SiCl3* → Ti5Si3(s) + 29 Cl*", "steps": [{"step": "TiCl4(g) → TiCl4*", "times": "5", "rev-vdW-DF2": [-2.75, 0.0, 3.8, 3.7, 3.7], "r²SCAN+rVV10": [-2.92, 0.0, 3.8, 3.7, 3.7], "optB88-vdW": [-2.77, 0.0, 3.8, 3.7, 3.7], "RPBE": [-1.37, 0.0, 3.8, 3.7, 3.7]}, {"step": "TiCl4* → TiCl3* + Cl*, with no saddle by assumption", "times": "5", "note": "Many starts of TiCl4* fell apart as they relaxed on the learned potential PET-MAD, so the simulation lets it split and rejoin with no saddle, beside any path that has one. DFT didn't test that.", "reaction_energy_eV": {"rev-vdW-DF2": -2.29, "r²SCAN+rVV10": -2.37, "optB88-vdW": -2.17, "RPBE": -1.97}}, {"step": "SiCl3* → SiCl2* + Cl*", "times": "3", "rev-vdW-DF2": [-1.49, 0.63, 6.4, 7.5, 8.3], "r²SCAN+rVV10": [-1.47, 0.8, 4.5, 6.0, 7.0], "optB88-vdW": [-1.48, 0.59, 6.8, 7.8, 8.6], "RPBE": [-1.27, 0.67, 5.9, 7.2, 8.0], "bonds_at_the_saddle": "Si–Cl 3.09 Å", "log10_prefactor": 13.0}, {"step": "TiCl3* → TiCl2* + Cl*", "times": "5", "rev-vdW-DF2": [-0.57, 0.37, 8.7, 9.4, 9.8], "r²SCAN+rVV10": [-0.56, 0.42, 8.2, 8.9, 9.5], "optB88-vdW": [-0.53, 0.37, 8.7, 9.4, 9.8], "RPBE": [-0.45, 0.43, 8.0, 8.8, 9.4], "bonds_at_the_saddle": "Ti–Cl 2.91 Å", "log10_prefactor": 12.6}, {"step": "TiCl2* → TiCl* + Cl*", "times": "5", "rev-vdW-DF2": [-0.51, 0.35, 9.0, 9.6, 10.1], "r²SCAN+rVV10": [-0.51, 0.39, 8.6, 9.3, 9.8], "optB88-vdW": [-0.47, 0.33, 9.1, 9.7, 10.2], "RPBE": [-0.37, 0.38, 8.7, 9.4, 9.8], "bonds_at_the_saddle": "Ti–Cl 2.83 Å", "log10_prefactor": 12.7}, {"step": "SiCl2* → SiCl* + Cl*", "times": "3", "rev-vdW-DF2": [-0.86, 0.64, 6.3, 7.5, 8.3], "r²SCAN+rVV10": [-0.87, 0.63, 6.3, 7.5, 8.3], "optB88-vdW": [-0.82, 0.59, 6.7, 7.8, 8.6], "RPBE": [-0.66, 0.44, 8.3, 9.1, 9.7], "bonds_at_the_saddle": "Si–Cl 3.13 Å", "log10_prefactor": 13.1}, {"step": "SiCl* → Cl* + Si*", "times": "3", "rev-vdW-DF2": [-1.47, 0.06, 11.9, 12.0, 12.0], "r²SCAN+rVV10": [-1.6, 0.08, 11.6, 11.8, 11.9], "optB88-vdW": [-1.46, 0.03, 12.1, 12.2, 12.2], "RPBE": [-1.27, 0.06, 11.9, 12.0, 12.0], "bonds_at_the_saddle": "Si–Cl 2.59 Å", "log10_prefactor": 12.5}, {"step": "TiCl* → Ti* + Cl*", "times": "5", "rev-vdW-DF2": [-0.4, 0.46, 7.8, 8.6, 9.2], "r²SCAN+rVV10": [-0.39, 0.51, 7.3, 8.2, 8.9], "optB88-vdW": [-0.36, 0.46, 7.8, 8.6, 9.2], "RPBE": [-0.2, 0.54, 7.0, 8.0, 8.7], "bonds_at_the_saddle": "Ti–Cl 2.94 Å", "log10_prefactor": 12.7}, {"step": "Ti* → Ti(s)", "times": "5", "reaction_energy_eV": {"rev-vdW-DF2": 0.0, "r²SCAN+rVV10": -0.03, "optB88-vdW": -0.03, "RPBE": 0.03}}, {"step": "5/4 Ti(s) + Si* → 1/4 Ti5Si4(s)", "times": "4", "reaction_energy_eV": {"rev-vdW-DF2": -1.54, "r²SCAN+rVV10": -1.71, "optB88-vdW": -1.47, "RPBE": -1.63}}, {"step": "Ti5Si4(s) → Ti5Si3(s) + Si*", "reaction_energy_eV": {"rev-vdW-DF2": 0.73, "r²SCAN+rVV10": 0.78, "optB88-vdW": 0.71, "RPBE": 0.79}}]}, {"dose": "SiHCl3", "sum": "32 SiHCl3(g) + 29 Cl* → 29 SiCl4(g) + 3 SiCl3* + 16 H2(g)", "steps": [{"step": "SiHCl3(g) → SiHCl3*", "times": "32", "rev-vdW-DF2": [-2.62, 0.0, 4.8, 4.8, 4.8], "r²SCAN+rVV10": [-2.68, 0.0, 4.8, 4.8, 4.8], "optB88-vdW": [-2.58, 0.0, 4.8, 4.8, 4.8], "RPBE": [-1.41, 0.0, 4.8, 4.8, 4.8]}, {"step": "SiHCl3* → SiCl3* + H*", "times": "32", "rev-vdW-DF2": [-1.44, 0.3, 9.7, 10.2, 10.6], "r²SCAN+rVV10": [-1.54, 0.3, 9.7, 10.2, 10.6], "optB88-vdW": [-1.39, 0.33, 9.4, 10.0, 10.3], "RPBE": [-1.26, 0.35, 9.2, 9.8, 10.2], "bonds_at_the_saddle": "Si–H 2.09 Å", "log10_prefactor": 12.9}, {"step": "SiCl3* + Cl* → SiCl4*", "times": "29", "rev-vdW-DF2": [2.46, 2.48, -13.1, -8.5, -5.3], "r²SCAN+rVV10": [2.62, 2.65, -15.0, -10.1, -6.6], "optB88-vdW": [2.39, 2.4, -12.3, -7.8, -4.7], "RPBE": [2.21, 2.21, -10.3, -6.2, -3.3], "bonds_at_the_saddle": "Cl–Si 2.79 Å", "log10_prefactor": 13.2}, {"step": "SiCl4* → SiCl4(g)", "times": "29", "rev-vdW-DF2": [2.35, 2.35, -8.3, -4.1, -1.2], "r²SCAN+rVV10": [2.31, 2.31, -7.9, -3.8, -0.9], "optB88-vdW": [2.35, 2.35, -8.2, -4.1, -1.1], "RPBE": [0.93, 0.93, 6.8, 8.4, 9.4], "log10_prefactor": 16.6}, {"step": "2 H* → H2*", "times": "16", "rev-vdW-DF2": [2.3, 2.41, -12.1, -7.6, -4.4], "r²SCAN+rVV10": [2.49, 2.59, -14.1, -9.2, -5.8], "optB88-vdW": [2.28, 2.4, -12.1, -7.5, -4.4], "RPBE": [2.16, 2.29, -10.9, -6.5, -3.5], "bonds_at_the_saddle": "H–H 0.84 Å", "log10_prefactor": 13.6}, {"step": "H2* → H2(g)", "times": "16", "rev-vdW-DF2": [0.38, 0.38, 10.9, 11.4, 11.8], "r²SCAN+rVV10": [0.42, 0.42, 10.5, 11.1, 11.5], "optB88-vdW": [0.36, 0.36, 11.2, 11.7, 12.0], "RPBE": [0.17, 0.17, 13.0, 13.1, 13.1], "log10_prefactor": 14.8}]}]}, "competing_reactions": {"fastest_steps_of_each_reactant_and_ligand": {"TiCl4*": [{"step": "TiCl4* → TiCl3* + Cl*", "rev-vdW-DF2": [-2.29, 0.05, 12.1, 12.1, 12.2], "r²SCAN+rVV10": [-2.37, 0.09, 11.6, 11.8, 11.9], "optB88-vdW": [-2.17, 0.1, 11.5, 11.6, 11.8], "RPBE": [-1.97, 0.12, 11.3, 11.6, 11.7], "bonds_at_the_saddle": "Ti–Cl 2.54 Å", "log10_prefactor": 12.6}, {"step": "TiCl4* + Si* → TiCl3* + SiCl*", "note": "Its top isn't a converged saddle, but is held where a learned potential's was.", "rev-vdW-DF2": [-0.82, 0.6, 6.6, 7.7, 8.5], "r²SCAN+rVV10": [-0.77, 0.75, 5.0, 6.4, 7.3], "optB88-vdW": [-0.72, 0.67, 5.8, 7.1, 8.0], "RPBE": [-0.7, 0.71, 5.5, 6.8, 7.7], "log10_prefactor": 13.0}, {"step": "TiCl4* → TiCl4(g)", "rev-vdW-DF2": [2.75, 2.75, -11.5, -6.6, -3.2], "r²SCAN+rVV10": [2.92, 2.92, -13.4, -8.1, -4.5], "optB88-vdW": [2.77, 2.77, -11.8, -6.8, -3.4], "RPBE": [1.37, 1.37, 3.1, 5.5, 7.1], "log10_prefactor": 17.6}], "SiHCl3*": [{"step": "SiHCl3* → SiHCl2* + Cl*", "rev-vdW-DF2": [-1.95, 0.05, 12.3, 12.4, 12.5], "r²SCAN+rVV10": [-2.05, 0.11, 11.7, 11.9, 12.1], "optB88-vdW": [-1.89, 0.02, 12.7, 12.7, 12.8], "RPBE": [-1.64, 0.17, 11.0, 11.3, 11.6], "bonds_at_the_saddle": "Cl–Si 2.46 Å", "log10_prefactor": 12.9}, {"step": "SiHCl3* → SiCl3* + H*", "values": "as above"}, {"step": "SiHCl3* → SiHCl3(g)", "rev-vdW-DF2": [2.62, 2.62, -10.5, -5.7, -2.4], "r²SCAN+rVV10": [2.68, 2.68, -11.1, -6.3, -2.9], "optB88-vdW": [2.58, 2.58, -10.0, -5.3, -2.1], "RPBE": [1.41, 1.41, 2.5, 4.9, 6.6], "log10_prefactor": 17.3}], "H2*": [{"step": "H2* → 2 H*", "rev-vdW-DF2": [-2.3, 0.1, 11.6, 11.7, 11.8], "r²SCAN+rVV10": [-2.49, 0.1, 11.6, 11.8, 11.9], "optB88-vdW": [-2.28, 0.12, 11.4, 11.6, 11.7], "RPBE": [-2.16, 0.12, 11.4, 11.6, 11.7], "bonds_at_the_saddle": "H–H 0.84 Å", "log10_prefactor": 12.7}, {"step": "H2* → H2(g)", "values": "as above"}, {"step": "H2* + Cl* → HCl* + H*", "note": "Its top isn't a converged saddle, but is held where a learned potential's was.", "rev-vdW-DF2": [1.39, 1.59, -3.3, -0.6, 1.4], "r²SCAN+rVV10": [1.4, 1.61, -3.5, -0.7, 1.2], "optB88-vdW": [1.4, 1.6, -3.5, -0.7, 1.3], "RPBE": [1.17, 1.42, -1.5, 1.0, 2.7], "log10_prefactor": 13.4}]}, "the_precursor_alone": {"about": "One dose and purge of the precursor on the clean face at 400 °C, in rev-vdW-DF2's simulation.", "gases_given_off_less_taken_up_per_nm2": {"TiCl3(g)": 21, "TiCl4(g)": -18}, "left_on_each_nm2": {"TiCl3*": 2.9, "SiCl2*": 1.3, "Si*": 0.49, "Cl*": 0.051}, "doubt": "For its gases to leave at 400 °C, the model's crowding has to weaken their binding: TiCl3's by at least 1.8 eV. On a real face they may stay, or react in another way.", "one_of_its_routes": "1/21 Ti5Si3(s) + TiCl4(g) → 26/21 TiCl3(g) + 1/7 SiCl2*", "steps": [{"step": "TiCl4(g) → TiCl4*", "values": "as above"}, {"step": "TiCl4* → TiCl3* + Cl*, with no saddle by assumption", "values": "as above"}, {"step": "TiCl3* → TiCl3(g)", "times": "26/21", "rev-vdW-DF2": [4.34, 4.34, -27.5, -19.6, -14.1], "r²SCAN+rVV10": [4.35, 4.35, -27.6, -19.7, -14.2], "optB88-vdW": [4.25, 4.25, -26.5, -18.8, -13.4], "RPBE": [2.93, 2.93, -12.5, -7.3, -3.6], "log10_prefactor": 18.5}, {"step": "TiCl2* + Cl* → TiCl3*", "times": "5/21", "rev-vdW-DF2": [0.57, 0.94, 3.1, 4.8, 6.0], "r²SCAN+rVV10": [0.56, 0.98, 2.7, 4.5, 5.8], "optB88-vdW": [0.53, 0.9, 3.5, 5.2, 6.4], "RPBE": [0.45, 0.88, 3.7, 5.4, 6.5], "bonds_at_the_saddle": "Ti–Cl 2.91 Å", "log10_prefactor": 13.1}, {"step": "SiCl* + Cl* → SiCl2*", "times": "1/7", "rev-vdW-DF2": [0.86, 1.5, -3.2, -0.4, 1.5], "r²SCAN+rVV10": [0.87, 1.5, -3.3, -0.5, 1.5], "optB88-vdW": [0.82, 1.42, -2.3, 0.3, 2.1], "RPBE": [0.66, 1.11, 0.9, 3.0, 4.5], "bonds_at_the_saddle": "Si–Cl 3.13 Å", "log10_prefactor": 12.7}, {"step": "1/2 TiSi2(s) → 1/2 Ti(s) + Si*", "times": "10/21", "reaction_energy_eV": {"rev-vdW-DF2": 0.57, "r²SCAN+rVV10": 0.64, "optB88-vdW": 0.48, "RPBE": 0.68}}, {"step": "Ti(s) → Ti*", "times": "5/21", "reaction_energy_eV": {"rev-vdW-DF2": 0.0, "r²SCAN+rVV10": 0.03, "optB88-vdW": 0.03, "RPBE": -0.03}}, {"step": "Ti* + Cl* → TiCl*", "times": "5/21", "rev-vdW-DF2": [0.4, 0.86, 4.0, 5.6, 6.7], "r²SCAN+rVV10": [0.39, 0.9, 3.6, 5.3, 6.5], "optB88-vdW": [0.36, 0.82, 4.5, 6.0, 7.1], "RPBE": [0.2, 0.74, 5.3, 6.7, 7.6], "bonds_at_the_saddle": "Ti–Cl 2.94 Å", "log10_prefactor": 13.2}, {"step": "TiCl* + Cl* → TiCl2*", "times": "5/21", "rev-vdW-DF2": [0.51, 0.85, 4.0, 5.6, 6.7], "r²SCAN+rVV10": [0.51, 0.89, 3.6, 5.3, 6.4], "optB88-vdW": [0.47, 0.8, 4.6, 6.1, 7.1], "RPBE": [0.37, 0.74, 5.2, 6.6, 7.5], "bonds_at_the_saddle": "Ti–Cl 2.83 Å", "log10_prefactor": 13.1}, {"step": "Cl* + Si* → SiCl*", "times": "1/7", "rev-vdW-DF2": [1.47, 1.53, -2.9, -0.1, 1.9], "r²SCAN+rVV10": [1.6, 1.68, -4.5, -1.4, 0.8], "optB88-vdW": [1.46, 1.49, -2.5, 0.3, 2.2], "RPBE": [1.27, 1.33, -0.8, 1.6, 3.4], "bonds_at_the_saddle": "Si–Cl 2.59 Å", "log10_prefactor": 13.3}, {"step": "1/7 Ti5Si3(s) + Si* → 5/7 TiSi2(s)", "times": "1/3", "reaction_energy_eV": {"rev-vdW-DF2": -0.04, "r²SCAN+rVV10": -0.05, "optB88-vdW": 0.05, "RPBE": -0.16}}]}, "by_thermodynamics": {"about": "Each reactant's most favourable overall reaction by itself or with the film, whatever its rate, among the calculated solids and this network's gases, by rev-vdW-DF2's free energy at 300 °C.", "TiCl4": {"reaction": "4/5 Ti5Si3(s) + TiCl4(g) → 3/5 Ti5Si4(s) + 2 TiCl2(s)", "electronic energy, and free energy at 200, 300 and 400 °C with each gas at 1 bar, in eV": {"rev-vdW-DF2": [-1.48, -0.27, -0.03, 0.2], "r²SCAN+rVV10": [-1.61, -0.4, -0.16, 0.07], "optB88-vdW": [-1.72, -0.5, -0.27, -0.03], "RPBE": [0.61, 1.83, 2.06, 2.3]}, "agreement": "The functionals disagree on the sign at 300 °C, where they differ by up to 2.33 eV, or 370% of its mean size."}, "SiHCl3": {"reaction": "13/5 Ti5Si3(s) + SiHCl3(g) → 11/5 Ti5Si4(s) + 3/2 TiCl2(s) + 1/2 TiH2(s)", "electronic energy, and free energy at 200, 300 and 400 °C with each gas at 1 bar, in eV": {"rev-vdW-DF2": [-3.47, -2.26, -2.03, -1.79], "r²SCAN+rVV10": [-3.56, -2.35, -2.11, -1.88], "optB88-vdW": [-3.7, -2.49, -2.25, -2.01], "RPBE": [-1.54, -0.33, -0.09, 0.15]}, "agreement": "The functionals agree on the sign at 300 °C, where they differ by up to 2.16 eV, or 133% of its mean size."}, "H2": "none"}, "decomposition_in_the_gas": {"method": "Single points in Gaussian bases in our DFT code, on PBE0-D3(BJ) structures, for the single steps that a search with the learned potential OrbMol-v2 found likeliest. Saddles have transition-state theory's rates, and bonds that break without one a ceiling, from rejoining at every collision. The rates are for 10 Pa of the vapour in 100 Pa of N2, and are forward ones alone, so less is lost where the products rejoin. Surfaces, chains and routes of several steps aren't counted, and can be far faster. Against 5 measured rates of silanes' and aluminium alkyls' eliminations at high pressure, the rates were off by a mean factor of 18.1 in ωB97M-V, 19.8 in PBE0-D3(BJ) and 86.0 in r²SCAN-D4. As free-energy barriers, in ωB97M-V, 8 differences between them of over 0.2 eV (0.68 on average) were 29% off, and 100% had the right sign. So ωB97M-V missed our pass mark (tenfold, with differences under 50% off and 85% right in sign). No transition metal's rate was checked, nor the slowing at low pressure. These rates aren't in the simulation.", "TiCl4": {"fastest_at_400_°C": "TiCl4 → TiCl3 + Cl", "log10 of a ceiling on the calculated channels' forward rate per second at 200, 300 and 400 °C": {"ωB97M-V": [-22.1, -15.8, -11.4], "PBE0-D3(BJ)": [-23.9, -17.2, -12.6], "r²SCAN-D4": [-27.6, -20.2, -15.1], "ωB97M(2)": [-24.8, -17.9, -13.2], "CCSD(T)": [-24.4, -17.6, -13.0]}}, "SiHCl3": {"fastest_at_400_°C": "SiHCl3 → SiCl2 + HCl", "log10 of the calculated channels' forward rate per second at 200, 300 and 400 °C": {"ωB97M-V": [-18.0, -12.5, -8.6], "PBE0-D3(BJ)": [-16.2, -11.0, -7.4], "r²SCAN-D4": [-15.6, -10.5, -7.0], "ωB97M(2)": [-18.8, -13.1, -9.2], "CCSD(T)": [-18.4, -12.8, -8.9]}}, "H2": {"fastest_at_400_°C": "H2 → 2 H", "log10 of a ceiling on the calculated channels' forward rate per second at 200, 300 and 400 °C": {"ωB97M-V": [-39.8, -31.6, -25.8], "PBE0-D3(BJ)": [-38.0, -30.1, -24.5], "r²SCAN-D4": [-39.4, -31.3, -25.6], "ωB97M(2)": [-39.8, -31.6, -25.8], "CCSD(T)": [-40.2, -31.9, -26.1]}}}}, "simulated_growth": {"about": "Simulated every 25 °C. Growth is the metal's atoms a nm² in the last cycle, and counts from 0.15. It's unlimited, as in chemical vapour deposition, if it's over 30 or if a dose of the precursor by itself still deposits over a quarter as much after 200 to 1,900 s of it, on the shared steps, which lack any traps or routes that this cycle's add. That deposit may then still be changing, by tenfold or more. What one reactant deposits otherwise is named at about that share, and etching is a net loss of the metal. Such rates assume an endless supply of gas. Self-limited growth needn't be saturated, since the cycle may clear the residues that stop a reactant by itself. A window is where growth is self-limited, the metal's share of the deposit is within 9 at.% of the film's, the precursor doesn't go on depositing with its residues, and no foreign solid is named. One is named only if it's favoured at the end of every dose (in unlimited growth, of the precursor's), among the elements and the incomplete set of compounds, nearly all binary, that were calculated. The face also has to hold over one atom a nm² of each of its foreign elements, even if only in whole ligands, so a solid may be favoured within a window too. Of several, the one that gains most for each of its atoms is named, though another may be more stable. All four functionals put every checked deposition from a halide, a carbonyl or RuO4 too far uphill, by about half of its enthalpy's mean size, so a lack of growth, or etching, may be false even where they agree.", "doubt": "In rev-vdW-DF2 at 275 to 400 °C a dose converts or removes nearly all of the main solid in the one layer within reach, so with a deeper reach it might go on.", "rev-vdW-DF2": {"outcomes": {"50 to 100 °C": "no growth of Ti5Si3, with solid TiCl3 favoured", "125 °C": "no growth of Ti5Si3", "150 °C": "no growth of Ti5Si3, with solid TiCl3 favoured", "175 °C": "no growth of Ti5Si3", "200 to 250 °C": "etching", "275 to 650 °C": "etching; a dose converts or removes nearly all of the main solid within reach, so the amounts may depend on that assumed depth"}, "°C": [100, 150, 200, 250, 300, 350, 400], "Ti in a cycle": [0, -0.014, -0.22, -2.3, -9.4, -9.4, -9.4], "Si in a cycle": [0, -0.0081, -0.13, -1.4, -5.6, -5.6, -5.6], "Ti from the precursor alone": [0, 0, 0, -0.013, -0.02, "etches all within reach", "etches all within reach"], "still_changing_in_the_last_cycle": "125 °C", "at_175_°C_where_the_cycles_give_no_growth": {"left_on_each_nm2": {"H*": 3.2, "SiCl2*": 0.65}}}, "r²SCAN+rVV10": {"outcomes": {"50 to 150 °C": "no growth of Ti5Si3, with solid TiCl3 favoured", "175 to 225 °C": "no growth of Ti5Si3", "250 to 325 °C": "etching", "350 to 625 °C": "etching; a dose converts or removes nearly all of the main solid within reach, so the amounts may depend on that assumed depth", "650 °C": "the equations couldn't be integrated"}, "°C": [100, 150, 200, 250, 300, 350, 400], "Ti in a cycle": [0, -0.016, -0.022, -0.21, -9.4], "Si in a cycle": [0, 0.008, -0.013, -0.12, -5.6], "Ti from the precursor alone": [0, 0, 0, -0.02, -0.042, "etches all within reach", "etches all within reach"], "still_changing_in_the_last_cycle": "150 °C"}, "optB88-vdW": {"outcomes": {"50 to 150 °C": "no growth of Ti5Si3, with solid TiCl3 favoured", "175 to 200 °C": "etching, with solid TiCl3 favoured", "225 °C": "etching", "250 to 650 °C": "etching; a dose converts or removes nearly all of the main solid within reach, so the amounts may depend on that assumed depth"}, "°C": [100, 150, 200, 250, 300, 350, 400], "Ti in a cycle": [0, -0.035, -0.76, -5.6, -9.4, -9.4, -9.4], "Si in a cycle": [0.0063, -0.021, -0.45, -3.4, -5.6, -5.6, -5.6], "Ti from the precursor alone": [0, 0, 0, -0.046, -0.039, "etches all within reach", "etches all within reach"], "at_150_°C_where_the_cycles_give_no_growth": {"left_on_each_nm2": {"Cl*": 5.7, "SiCl3*": 3.0, "H*": 3.0, "SiCl2*": 0.22}}}, "RPBE": {"outcomes": {"50 to 150 °C": "no growth of Ti5Si3", "175 to 225 °C": "etching", "250 to 650 °C": "etching; a dose converts or removes nearly all of the main solid within reach, so the amounts may depend on that assumed depth"}, "°C": [100, 150, 200, 250, 300, 350, 400], "Ti in a cycle": [0, -0.062, -1.2, -9.4, -9.4, -9.4, -9.4], "Si in a cycle": [0, -0.037, -0.74, -5.6, -5.6, -5.6, -5.6], "Ti from the precursor alone": [0, 0, -0.03, "etches all within reach", "etches all within reach", "etches all within reach", "etches all within reach"], "at_150_°C_where_the_cycles_give_no_growth": {"left_on_each_nm2": {"Cl*": 3.4, "H*": 2.2, "SiCl3*": 1.8, "SiCl2*": 1.6}}}, "rev-vdW-DF2, if every adsorbate crowds every other": {"50 to 225 °C": "no growth of Ti5Si3, with solid TiCl3 favoured", "250 °C": "etching, with solid TiCl3 favoured", "275 °C": "etching", "300 to 650 °C": "etching; a dose converts or removes nearly all of the main solid within reach, so the amounts may depend on that assumed depth"}, "rev-vdW-DF2, if a metal atom can join or leave the film with one halogen, as at a kink": {"50 to 175 °C": "no growth of Ti5Si3", "200 to 250 °C": "etching", "275 to 650 °C": "etching; a dose converts or removes nearly all of the main solid within reach, so the amounts may depend on that assumed depth"}}, "one_simulated_cycle": {"about": "Cycle 3 of rev-vdW-DF2's simulation at 400 °C, on each nm². Only the largest amounts are given.", "doses": [{"dose": "TiCl4", "gases_given_off_less_taken_up": {"TiCl3(g)": 6.4, "TiCl4(g)": -4.6}, "left_after_its_purge": {"SiCl2*": 2.9, "TiCl3*": 2.9, "H*": 2.1, "Si*": 1.1, "Cl*": 0.089}, "change_in_solids": {"TiSi(s)": 4.0, "Ti5Si3(s)": -1.9, "Ti5Si4(s)": 0.14, "TiSi2(s)": 0.046}}, {"dose": "SiHCl3", "gases_given_off_less_taken_up": {"SiHCl3(g)": -1400, "SiCl4(g)": 680, "SiH2Cl2(g)": 570, "SiCl2(g)": 160, "H2(g)": 130, "TiCl4(g)": 7.6, "SiH3Cl(g)": 0.044}, "left_after_its_purge": {"Cl*": 6.0, "SiCl3*": 3.2, "H*": 2.1}, "change_in_solids": {"TiSi(s)": -4.0, "Ti5Si4(s)": -0.14, "TiSi2(s)": -0.046}}, {"dose": "H2", "gases_given_off_less_taken_up": {"HCl(g)": 0.15, "H2(g)": -0.073, "SiCl4(g)": 0.073}, "left_after_its_purge": {"Cl*": 5.8, "SiCl3*": 3.1, "H*": 2.1}, "change_in_solids": {}}]}, "simulated_window_up_to_400_°C": {"rev-vdW-DF2": "none", "r²SCAN+rVV10": "none", "optB88-vdW": "none", "RPBE": "none", "agreement": "No functional has one.", "rev-vdW-DF2, if every adsorbate crowds every other": "none", "rev-vdW-DF2, if a metal atom can join or leave the film with one halogen, as at a kink": "none"}}